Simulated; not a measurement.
{"formula": "KLiSO4", "space_group": "P6_3", "property": "piezoelectric response", "method": {"name": "r²SCAN, from the Berry phases and stresses of strained cells, the Born charges and the vibrations at Γ, at 0 K", "program": "dft", "known_error": "In our tests of r²SCAN on three crystals like wurtzite, d₃₃ was 2 to 20% from the measured one, and a soft crystal's coefficients, or those whose electrons' and atoms' parts largely cancel, can be much further off."}, "notes": ["The coefficients are the independent ones of one domain, in Voigt's notation, with x along a and y in the plane of a and b. e is for a held strain, and d for a free crystal. Both change sign in the inverted crystal.", "The remaining notes are on the crystal's structure and ground state.", "The gap in r²SCAN is typically 20 to 30% too narrow, by our tests."], "values": {"largest_longitudinal_e_C_per_m2": 0.21, "largest_longitudinal_d_pC_per_N": 3.8, "largest_shear_d_pC_per_N": 5.7, "size_of_hydrostatic_d_pC_per_N": 0.9, "largest_longitudinal_g_mV_m_per_N": 79.3, "largest_thickness_coupling_k2_percent": 1.1, "largest_shear_thickness_coupling_k2_percent": 1.8, "largest_clamped_film_e31f_C_per_m2": 0.17, "largest_harvesting_figure_GPa": 0.65, "e_C_per_m2": {"e14": -0.02, "e15": 0.1, "e31": 0.12, "e33": -0.21}, "d_pC_per_N": {"d14": -0.9, "d15": 4.2, "d31": 2.3, "d33": -3.8}, "elastic_constants_GPa": {"C11": 59.7, "C12": 28.9, "C13": 24.4, "C33": 84.9, "C44": 22.8}}, "measured": ["Measured: C11 57.2 GPa (at room temperature, by ultrasonic measurement, on a single crystal).", "Measured: C12 28.7 GPa (at room temperature, by ultrasonic measurement, on a single crystal).", "Measured: C12 29.2 GPa (295 K, ultrasonic pulse echo).", "Measured: C13 22.4 GPa (at room temperature, by ultrasonic measurement, on a single crystal).", "Measured: C13 22.37 GPa (ultrasonic pulse echo overlap).", "Measured: C33 67 GPa (295 K, ultrasonic pulse echo).", "Measured: C33 67.45 GPa (ultrasonic pulse echo overlap).", "Measured: C33 67.3 GPa (at room temperature, by ultrasonic measurement, on a single crystal).", "Measured: C44 21.51 GPa (ultrasonic pulse echo overlap).", "Measured: piezoelectric coefficient d15 0.9 pC/N.", "Measured: piezoelectric coefficient d31 -2.35 pC/N.", "Measured: piezoelectric coefficient d33 5.2 pC/N."], "structure": {"cell": {"a": 5.11, "c": 8.71}, "sites": [["K", "2a", 0, 0, 0], ["Li", "2b", "1/3", "2/3", 0.1871], ["S", "2b", "1/3", "2/3", 0.7983], ["O", "2b", "1/3", "2/3", 0.9683], ["O", "6c", 0.0574, 0.3946, 0.7432]], "relaxed_in": "r²SCAN", "starting_structure": "a measured one from the Crystallography Open Database"}, "ground_state": {"method": "r²SCAN", "program": "dft", "energy_above_hull_meV_per_atom": 0, "magnetic_order": "none"}, "notes_on_the_results": {"notes": ["The longitudinal e is largest in size along c, at −0.21 C/m². Of that, −0.21 comes from the electrons with the atoms held, and 0.00 from the atoms' shifts.", "A plate's most nearly longitudinal thickness vibration has a coupling k² of up to 1.1%, with the plate's normal along c. Along it, the static permittivity with the cell held is 5.2, and the stiffness against stretching is 85 GPa. A shear thickness vibration's k² is up to 1.8%, with the normal along any direction 34° from c. Its motion is along (x, y, z) = (0.89, −0.01, −0.45) if the normal lies between x and z, with an e of 0.14 C/m² in size and a stiffness at zero field of 23.1 GPa. The static permittivity along that normal is 5.2.", "In a film that its substrate holds in the plane, the transverse coefficient e₃₁,f, which is the charge on its faces for a stretch in the plane, is up to 0.17 C/m² in size, with the film's normal along c. With that normal, e₃₁,f is +0.17 C/m² for any stretch in the plane. Of the +0.17, +0.17 comes from the electrons with the atoms held, and 0.00 from the atoms' shifts. The harvesting figure e₃₁,f²/ε is up to 0.65 GPa, with the normal along c, where the film's relative permittivity is 5.3.", "In size, the largest longitudinal d is 3.8 pC/N, along c. The largest voltage coefficient g of a plate with electrodes on its faces, which is d over the free crystal's permittivity, both along its normal, is 79.3 mV m/N, along c. The largest shear coefficient of any cut is 5.7 pC/N in size, with the field along any direction 31° from c, and the shear in a plane that contains the field. The hydrostatic coefficient, which is the polarisation that an equal pressure on all sides gives, is 0.9 pC/N in size. For a field along the polar axis, in whichever sense gives the larger result, the least of the three principal strain coefficients is −2.3 pC/N."]}, "run_times": {"this_property": ["r²SCAN DFPT Γ-point phonons, permittivity and Born charges with their ground state (14 atoms, 75 k-points, further k-points of its own for the field's response): 23 s on 16 vCPUs (AMD EPYC).", "r²SCAN single point with Berry-phase polarisation, 5 runs (14 atoms, 75 k-points): 8 to 20 s each on 4 vCPUs (AMD EPYC), summing to 64 s.", "Together these used 10 vCPU-minutes."]}}